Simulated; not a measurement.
{"formula": "Ba2YBiO6", "space_group": "C2/m", "property": "refractive index and optical absorption", "method": {"name": "r²SCAN by independent particles, moved to HSE06's gap, without excitons, local fields, phonons or spin–orbit coupling", "program": "dft", "known_error": "In our tests on 54 crystals with direct gaps over 1.2 eV, it missed the refractive index measured below the gap by 3% on average, while Abbe numbers were about a quarter too high, and absorption near the edge was often only half the measured."}, "notes": ["If p, d or f levels of Bi form a band edge, spin–orbit coupling mixes them, which can brighten a weak or forbidden transition, though not one that parity forbids.", "The onsets share the error of HSE06's gap. In our tests on 150 semiconductors to which it gave 1 to 4 eV, HSE06 missed the measured gap by 0.3 eV on average, and was up to about 1 eV too narrow in ionic ones.", "Coordinates of k are in the reciprocal axes of the conventional cell.", "The remaining notes are on the crystal's structure and ground state.", "The gap in r²SCAN is typically 20 to 30% too narrow, by our tests."], "values": {"refractive_index_at_long_wavelengths": 2.01, "electronic_permittivity": 4.06, "refractive_index_at_589_nm": 2.06, "refractive_index_at_589_nm_by_polarisation": {"along b": 2.06, "perpendicular to the bc plane": 2.06, "along c": 2.07}, "birefringence_at_long_wavelengths": 0.013, "birefringence_at_589_nm": 0.014, "abbe_number": 27, "onset_of_direct_absorption_at_1_per_μm_eV": 4.23, "onset_above_band_gap_eV": 0.49, "onset_of_direct_absorption_at_10_per_μm_eV": 4.5, "direct_absorption_at_589_nm_per_μm": 0, "efficiency_of_an_ideal_solar_cell_0.5_μm_thick_by_direct_absorption_percent": 0.0}, "structure": {"cell": {"a": 10.509, "b": 6.069, "c": 6.102, "beta": 125.39}, "sites": [["Ba", "4i", 0.2494, 0, 0.7468], ["Y", "2a", 0, 0, 0], ["Bi", "2d", 0, 0.5, 0.5], ["O", "4i", 0.2578, 0, 0.2054], ["O", "8j", 0.0277, 0.2566, 0.286]], "relaxed_in": "r²SCAN", "starting_structure": "a guess, made by putting other elements into another crystal's structure, and relaxing or resizing it with learned potentials"}, "ground_state": {"method": "r²SCAN", "program": "dft", "energy_above_hull_meV_per_atom": 0, "magnetic_order": "none"}, "notes_on_the_results": {"notes": ["Every transition is moved up by 1.06 eV, which makes the least direct gap 3.75 eV, as in HSE06. That is also its band gap, to within 0.02 eV.", "The transition across r²SCAN's least direct gap, at the zone-boundary point k = (1, 0, 0), is forbidden or nearly so: its Kane energy 2|p|²/m is under 0.01 eV. The first transition at that point whose mean Kane energy is 1 eV or more lies 0.90 eV higher.", "Direct absorption that is under 1 per μm, but can still matter in a thick piece, begins at the least direct gap of 3.75 eV.", "The polarisations' onsets lie close together: their spread, from where one reaches 1 per μm to where all do, is 0.08 eV.", "Up to 11 eV, the mean ε₂, smoothed by 0.1 eV, has peaks of 4.2 at 4.9 eV and 7.0 at 7.9 eV."]}, "run_times": {"this_property": ["HSE06 single point with band energies (10 atoms, 4×4×4 k-mesh, bands at 1 k-point): 13 s on 16 vCPUs (AMD EPYC).", "r²SCAN single point with independent-particle optics (10 atoms, 5×5×5 k-mesh, 90 bands, k·p interpolation between the k-points): 32 s on 4 vCPUs (AMD EPYC).", "r²SCAN single point with independent-particle optics (10 atoms, 5×5×5 k-mesh, 1 k-point for the optics, 33 empty bands): 14 s on 4 vCPUs (AMD EPYC).", "Together these used 6.5 vCPU-minutes."]}}